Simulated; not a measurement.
{"formula": "Y4Mg7Si6", "space_group": "C2/m", "property": "relaxed structure and formation energy", "method": {"name": "r²SCAN", "program": "dft", "known_error": "On alloys and other crystals with few anions or none in our tests, it missed measured formation enthalpies by 0.05 eV per atom and volumes by 1.5% on average. Its competing phases and elements may have used any of our builds. Put on one zero, their energies agreed within 0.13 meV per atom in nine of ten, but about one magnetic run in fifty ended in another state."}, "notes": ["A learned potential took the relaxation's first steps, and DFT finished it. No distortion of lower symmetry was looked for, except any that an order of spins or orbitals brings, so the crystal may be unstable against one.", "The hull is built from a list of measured and predicted phases of these elements, in the same method. Most of those were relaxed by a learned potential and then loosely by DFT, which in a few left the potential's cell as it was.", "In our tests the cohesive energies of 22 transition metals missed by 0.4 eV per atom on average, and a compound carries its elements' errors in proportion.", "The states at the Fermi level are averaged over about 0.1 eV.", "A label such as Y1 counts that element's sites, in the structure's order.", "The formation energy is relative to hcp Y (ferromagnetic in r²SCAN, unlike the real metal; the moments lower that metal by about 40 meV per Y atom), hcp Mg and diamond Si.", "Our list of phases has no other structure of this formula, so none was compared."], "structure": {"cell": {"a": 16.231, "b": 4.318, "c": 12.197, "beta": 122.12}, "sites": [["Y", "4i", 0.1307, 0, 0.339], ["Y", "4i", 0.2329, 0, 0.1145], ["Mg", "2a", 0, 0, 0], ["Mg", "4i", 0.1907, 0, 0.6521], ["Mg", "4i", 0.4361, 0, 0.1016], ["Mg", "4i", 0.4585, 0, 0.3597], ["Si", "4i", 0.1133, 0, 0.8167], ["Si", "4i", 0.3512, 0, 0.4808], ["Si", "4i", 0.3785, 0, 0.846]], "relaxed_in": "r²SCAN", "before_relaxation": {"source": "a guess, made by putting other elements into a known structure and scaling its cell", "space_group": "C2/m", "cell": {"a": 16.308, "b": 4.319, "c": 12.233, "beta": 122.25}, "sites": [["Y", "4i", 0.13, 0, 0.3403], ["Y", "4i", 0.2337, 0, 0.1125], ["Mg", "2a", 0, 0, 0], ["Mg", "4i", 0.1887, 0, 0.6546], ["Mg", "4i", 0.4397, 0, 0.1053], ["Mg", "4i", 0.4617, 0, 0.3626], ["Si", "4i", 0.106, 0, 0.8096], ["Si", "4i", 0.3513, 0, 0.4718], ["Si", "4i", 0.3806, 0, 0.8504]]}}, "values": {"formation_energy_eV_per_atom": -0.482, "energy_above_hull_meV_per_atom": 52, "cohesive_energy_eV_per_atom": 3.8, "band_gap_eV": 0.0, "states_at_fermi_level_per_eV_per_atom": 0.39, "unenhanced_sommerfeld_coefficient_mJ_per_K2_per_mol_of_atoms": 0.91, "density_g_per_cm3": 3.18, "volume_Å3_per_atom": 21.29, "magnetic_order": "none", "dimensions_of_bonding": 3, "is_polar": false, "nearest_neighbours_Å": {"Mg–Si": 2.56, "Y–Si": 2.98}, "neighbours": {"Y1": "6 Si at 2.98 to 3.36 Å and 8 Mg at 3.40 to 3.65 Å", "Y2": "5 Si (2 at 3.01, 2 at 3.06 and 1 at 3.08 Å), 7 Mg at 3.25 to 3.39 Å and 3 Y (2 at 3.80 and 1 at 3.88 Å) [1 more Si at 3.81 Å]", "Mg1": "4 Si at 2.85 Å, 4 Mg at 2.94 Å and 4 Y (2 at 3.26 and 2 at 3.50 Å)", "Mg2": "4 Si (2 at 2.56, 1 at 2.69 and 1 at 2.88 Å), 2 Mg at 3.19 Å and 3 Y (2 at 3.25 and 1 at 3.40 Å)", "Mg3": "4 Si (2 at 2.67, 1 at 2.72 and 1 at 2.74 Å), 3 Mg (2 at 2.94 and 1 at 2.97 Å) and 3 Y (2 at 3.38 and 1 at 3.39 Å)", "Mg4": "4 Si (1 at 2.63, 1 at 2.82 and 2 at 2.83 Å), 4 Mg (1 at 2.94, 1 at 2.97 and 2 at 3.19 Å) and 3 Y (1 at 3.27 and 2 at 3.64 Å)", "Si1 and Si3": "5 Mg at 2.67 to 2.88 Å and 4 Y at 3.01 to 3.36 Å", "Si2": "4 Mg (2 at 2.56, 1 at 2.63 and 1 at 2.82 Å) and 3 Y (2 at 2.98 and 1 at 3.04 Å)"}, "shortest_distances_of_other_pairs_Å": {"Si–Si": 3.73}, "lowest_mixture_of_other_formulas": [{"formula": "Y2MgSi2", "space_group": "P4/mbm", "share_of_atoms": 0.588, "formation_energy_eV_per_atom": -0.786, "structure_is_from": "the Materials Project"}, {"formula": "Mg2Si", "space_group": "Fm-3m", "share_of_atoms": 0.353, "formation_energy_eV_per_atom": -0.204, "structure_is_from": "the Materials Project"}, {"formula": "Mg", "share_of_atoms": 0.059}], "energy_above_that_mixture_meV_per_atom": 52}, "notes_on_the_results": {"notes": ["No lower state came from starting with parallel or opposed spins."]}, "run_times": {"relaxation_and_ground_state": ["The learned potential PET-MAD, first guess at the structure, which DFT may not use (17 atoms): 11 s on 4 vCPUs (AMD EPYC).", "r²SCAN single point (17 atoms, 36 k-points, spin-polarised): 22 s on 4 vCPUs (AMD EPYC).", "r²SCAN single point, 13 runs: from 5 s (17 atoms, 120 k-points, light settings) to 47 s (34 atoms, 72 k-points, spin-polarised, light settings) on 16 vCPUs (AMD EPYC), summing to 3.5 min.", "r²SCAN relaxation (17 atoms, 108 k-points, 5 steps): 15 s on 16 vCPUs (AMD EPYC).", "r²SCAN single point with band energies (17 atoms, 144 k-points, bands at 180 k-points): 18 s on 16 vCPUs (AMD EPYC).", "Together these used 68 vCPU-minutes."]}}